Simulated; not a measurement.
{"formula": "Hg2ZnS3", "space_group": "Cmc2_1", "property": "point defect", "of": {"defect": "Hg on Zn's site"}, "method": {"name": "r²SCAN supercell at one k-point, searched from several starting structures in PBEsol, corrected for its size, and set against HSE06's band edges", "program": "VASP 6.6.1, with our DFT code for the band edges and the permittivity, and pydefect 0.10.1 for the correction", "known_error": "This sort of defect wasn't checked systematically, but donors' levels deeper than 0.1 eV were 0.4 eV from measured ones on average, and anion vacancies' 0.6 eV; formation energies were 0.5 eV off for Schottky and Frenkel pairs, nearly all in halides, and a like calculation of neutral oxygen vacancies was 0.8 eV off."}, "notes": ["Charges from +2 to −2 were calculated, in a supercell of 48 atoms whose images lie 9.7 Å apart. There, at one mean-value k-point, away from Γ, VASP relaxed 15 defect structures with PBEsol, and then, with r²SCAN, the best at each charge that the defect held. A relaxation stops, often at its first step in the second functional, once it is predicted to gain under 4 meV more in the first or 8 meV in the second, and that gain is counted. One that runs out of steps may have up to 50 meV left. The size correction (after Kumagai and Oba) uses a static permittivity of 15.1 to 16.4 by axis."], "caution": "Some of these results are doubtful; see the notes after them.", "values": {"host_band_gap_eV": 1.26, "stable_charges": [2, 0], "further_charges_may_be_stable": true, "transition_levels": [{"charges": "+2/0", "above_valence_band_eV": 0.09, "below_conduction_band_eV": 1.17}], "formation_energy_with_fermi_level_at_valence_band_top_eV": {"+2": 0.04, "0": 0.22}, "formation_energy_with_fermi_level_in_mid_gap_eV": 0.22, "growth_for_these_energies": {"favours_the_defect": "most", "chemical_potentials_from_elements_at_0_K_eV": {"Hg": 0.0, "Zn": -1.48}, "in_equilibrium_with": ["the phases into which the crystal would decompose, in its place", "solid HgS from the Materials Project", "solid ZnS from the Materials Project"]}}, "structure": {"cell": {"a": 12.163, "b": 7.035, "c": 6.626}, "sites": [["Hg", "8b", 0.1621, 0.1712, 0], ["Zn", "4a", 0, 0.3397, 0.4985], ["S", "4a", 0, 0.3579, 0.8524], ["S", "8b", 0.1558, 0.1774, 0.3876]], "relaxed_in": "r²SCAN", "starting_structure": "a calculated one from the Alexandria database"}, "ground_state": {"method": "r²SCAN", "program": "our DFT code", "energy_above_hull_meV_per_atom": 27, "magnetic_order": "none"}, "notes_on_the_results": {"notes": ["Aligned by the mean electrostatic potential, HSE06's valence-band top lies 0.38 eV below r²SCAN's, and its conduction-band bottom 0.24 eV above r²SCAN's, whose gap is 0.64 eV with the supercell's settings. These values leave out spin–orbit coupling, which narrows the ground state's gap by 0.02 eV. Unless it is said below, a deep level stays put while those edges move, so its depth changes by that edge's shift.", "The level (+2/0) takes more than one electron at once, and there the charge +1 lies at most 0.09 eV higher (which is what a free hole adds to the charge of 0), so the size of any negative U isn't known.", "At a charge of 0, it has 4 S at 2.52 Å, where Zn had 4 S at 2.34 Å. At a charge of +2, it has 3 S at 2.36 to 2.85 Å, where Zn had 4 S at 2.34 Å (of which 1 S is now 2.94 Å away), and lies 1.1 Å off the site, and one S atom has moved 1.0 Å off its site, and two S have formed a bond of 2.10 Å.", "These energies put the crystal 27 meV per atom above its competing phases of other formulas, which is within the functional's error, so it is taken as level with them, which narrows the chemical potentials' range or fixes them.", "That near the valence-band top, and at so high a charge, (+2/0) may not lie in the gap at all, given the error of the correction for the cell's size.", "The level (+2/0) lies inside r²SCAN's own valence band, and would leave the gap if it moved with that edge to HSE06's. An electron that might trap itself beside it wasn't sought. This Hg has no valence electron left to give once the defect's charge is 0, so at +2 the further holes are on the host's atoms. Only the nearest neighbours are listed, so longer bonds may be left out.", "The remaining notes are on the crystal's structure and ground state.", "Without spin–orbit coupling, a narrow gap in r²SCAN of a compound of Sb, Te, Hg or Tl can be too wide as well as too narrow."]}, "run_times": {"this_property": ["Our DFT code, r²SCAN single point (12 atoms, 36 k-points): 11 s on 4 vCPUs (AMD EPYC).", "Our DFT code, HSE06 single point (12 atoms, 64 k-points): 1.7 min on 16 vCPUs (AMD EPYC).", "Our DFT code, r²SCAN single point with band energies (12 atoms, 64 k-points, bands at 4 k-points): 15 s on 4 vCPUs (AMD EPYC).", "Our DFT code, r²SCAN DFPT Γ-point phonons, permittivity and Born charges with their ground state (12 atoms, 126 k-points, further k-points of its own for the field's response): 1.8 min on 16 vCPUs (AMD EPYC).", "pydefect, finite-size charge corrections, 13 runs: 2 s each on 4 vCPUs (AMD EPYC), summing to 26 s.", "Its runs, timed or not, include those on the perfect crystal, and any on an element, but not those behind its hull of competing phases."]}}